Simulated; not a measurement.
{"formula": "LaInS3", "space_group": "Pnma", "property": "orbital make-up of the electronic states", "method": {"name": "r²SCAN, with Löwdin's projections of the states", "program": "our DFT code", "known_error": "In our tests on 61 crystals, our DFT code and VASP agreed within 0.05 eV on a centre and 1 point on a share nine times in ten, but another choice of orbitals often changes a share by 10 to 60% of itself, and typically moves a centre by 0.1 eV, or by 0.3 for an early metal's d and 0.7 for a metal's p."}, "notes": ["Our DFT code projects the states on free atoms' orbitals, made orthogonal by Löwdin's method, and our own script averages over energy, so counts and shares are approximate.", "A shell's centre is the mean energy of the middle 80% of its filled states, over all its element's atoms, and its marks are the means around their 10% and 90% points. Its count includes its share of the bonds, so a formally empty shell has one too.", "Energies are from the valence-band top, and states are counted down to −12 eV, or −17 for La 5d, In 5s, In 5p and S 3p. A shell may have gaps between its marks, so its centre is a mean and needn't be a level. Weight in a distant band can pull a mark far out, and the centre too.", "The shares of the highest filled and the lowest empty state are means over any states that are degenerate with them. Those within 0.3 eV can differ, since a flatter band nearby can outweigh that state.", "The rest of the states lies in shells that aren't named, such as most elements' outer s, or in no orbital, as between the atoms. Most metals' empty p shells aren't projected on, so their neighbours' counts and shares take in part of that weight.", "The d shell of La is wide enough to take in part of the neighbours' states, so its weight in the filled states can be too high.", "The f shell of La is empty in the free atom, so its count is mixed in from other states, and its weight in the filled states depends much on the projection.", "r²SCAN puts the empty f levels of La too low, so their share of the lowest empty states can be too high.", "These states are calculated without spin–orbit coupling, which would split In 5p.", "The remaining notes are on the crystal's structure and ground state.", "The gap in r²SCAN is typically 20 to 30% too narrow, by our tests."], "values": {"filled_shells": {"La 5d": {"electrons_per_atom": 1.7, "centre_eV": null, "lower_mark_eV": null, "upper_mark_eV": -1.3}, "La 4f": {"electrons_per_atom": 0.2, "centre_eV": -1.79, "lower_mark_eV": -4.4, "upper_mark_eV": -0.5}, "In 5s": {"electrons_per_atom": 0.9, "centre_eV": -6.35, "lower_mark_eV": -12.9, "upper_mark_eV": -3.6}, "In 5p": {"electrons_per_atom": 1.6, "centre_eV": null, "lower_mark_eV": null, "upper_mark_eV": -1.9}, "S 3p": {"electrons_per_atom": 4.7, "centre_eV": -2.38, "lower_mark_eV": -4.8, "upper_mark_eV": -0.7}}, "shares_within_0.3_eV_of_the_valence_band_top_percent": {"S 3p": 89, "La 5d": 3, "La 4f": 2, "In 5p": 2, "In 5s": 1, "the rest": 3}, "shares_within_0.3_eV_of_the_conduction_band_bottom_percent": {"In 5s": 37, "La 5d": 26, "S 3p": 19, "La 4f": 6, "In 5p": 2, "the rest": 9}, "shares_of_the_highest_filled_state_percent": {"S 3p": 92, "La 4f": 3, "La 5d": 1, "In 5p": 1, "the rest": 2}, "shares_of_the_lowest_empty_state_percent": {"In 5s": 39, "La 5d": 27, "S 3p": 18, "La 4f": 4, "In 5p": 1, "the rest": 10}}, "structure": {"cell": {"a": 8.061, "b": 4.034, "c": 13.656}, "sites": [["La", "4c", 0.0942, 0.25, 0.1692], ["In", "4c", 0.3387, 0.25, 0.9414], ["S", "4c", 0.1824, 0.25, 0.783], ["S", "4c", 0.3491, 0.25, 0.5118], ["S", "4c", 0.4756, 0.25, 0.1151]], "relaxed_in": "r²SCAN", "starting_structure": "a calculated one from the Open Quantum Materials Database"}, "ground_state": {"method": "r²SCAN", "program": "our DFT code", "energy_above_hull_meV_per_atom": 20, "magnetic_order": "none"}, "notes_on_the_results": {"notes": ["Part of La 5d lies far down, among the s bands, which pull its lower mark down to −12.0 eV, and can pull its centre too, which comes out at −3.71 eV, so neither is given as a value.", "Part of In 5p lies far down, among the s bands, which pull its lower mark down to −13.2 eV, and can pull its centre too, which comes out at −6.51 eV, so neither is given as a value."]}, "run_times": {"this_property": ["Our DFT code, r²SCAN single point with density of states (20 atoms, 54 k-points, 392-point k-mesh for the density of states): 44 s on 16 vCPUs (AMD EPYC)."]}}